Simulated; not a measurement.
{"formula": "AgScS2", "space_group": "P-3m1", "property": "point defect", "of": {"defect": "Zr on Sc's site"}, "method": {"name": "HSE06 supercell at one k-point, with the atoms held where r²SCAN left them after a search in PBEsol, and corrected for its size", "program": "VASP 6.6.1, with our DFT code for the band gap and the permittivities, and pydefect 0.10.1 for the correction"}, "notes": ["Charges from +1 to −3 were calculated, in a supercell of 48 atoms whose images lie 9.8 Å apart. There, at one mean-value k-point, away from Γ, VASP relaxed 20 defect structures with PBEsol, and then, with r²SCAN, the best at each charge that the defect held. A relaxation stops, often at its first step in the second functional, once it is predicted to gain under 4 meV more in the first or 8 meV in the second, and that gain is counted. One that runs out of steps may have up to 50 meV left. The size correction (after Kumagai and Oba) uses a static permittivity of 15 to 30 by axis.", "VASP then ran HSE06 on four of the defect's structures and on the perfect cell, with the atoms held. Those are the states that were stable in r²SCAN or might become so, with any other spin that lay lowest in PBEsol but that neither of the two could hold, and the hybrid hasn't tested any other charge. The valence-band top is the perfect cell's highest level, moved by r²SCAN's step from its k-point to the true top, and the gap of 1.9 eV is HSE06's by our DFT code.", "Only the nearest neighbours are listed, so longer bonds may be left out.", "The remaining notes are on the crystal's structure and ground state.", "r²SCAN puts Cu's and Ag's filled d levels too high, so such a compound's gap is typically 0.6 to 1.1 eV too narrow, and can close."], "caution": "Some of these results are doubtful; see the notes after them.", "structure": {"cell": {"a": 3.718, "c": 6.434}, "sites": [["Ag", "1a", 0, 0, 0], ["Sc", "1b", 0, 0, 0.5], ["S", "2d", "1/3", "2/3", 0.2739]], "relaxed_in": "r²SCAN", "starting_structure": "a calculated one from the Open Quantum Materials Database"}, "values": {"host_band_gap_eV": 1.94, "stable_charges": [1, 0], "further_charges_may_be_stable": true, "transition_levels": [{"charges": "+1/0", "above_valence_band_eV": 1.9, "below_conduction_band_eV": 0.04}]}, "ground_state": {"method": "r²SCAN", "program": "our DFT code", "energy_above_hull_meV_per_atom": 0, "magnetic_order": "none"}, "notes_on_the_results": {"notes": ["As the Fermi level rises through the gap, the defect's charge goes from +1 to 0. (+1/0) lies 1.90 eV above the valence-band top and 0.04 eV below the conduction-band bottom. No negative state was found to be stable in the gap (though the crossing (0/−1) lies only 0.17 eV inside the conduction band).", "Counting from the valence-band top, the study from r²SCAN's energies, in the same gap, has (+1/0) shallow, about 0.013 eV from the conduction-band bottom by a hydrogen-like model.", "At a charge of +1, it has 6 S at 2.58 Å, where Sc had 6 S at 2.59 Å. At a charge of 0, with one unpaired electron and 54% of the atoms' spin on one Zr, it has 6 S at 2.58 to 2.61 Å, where Sc had 6 S at 2.59 Å.", "Where Zr has a partly filled d or f shell, its levels are less sure, since its structures and spins come from semilocal functionals, and a hybrid too can misplace such a shell. At a charge of −1 the extra electrons spread widely from each of the search's usual starting structures that settled in PBEsol, whose conduction band lies too low. So four distorted starting structures were relaxed again at a k-point where that band lies 0.09 eV higher. None gave a settled structure with those electrons localised in the gap. A DX centre isn't ruled out.", "Another form of this crystal is 4 meV per atom lower, so this one may be unstable to a distortion that this supercell can't hold."], "on_the_method": {"known_error": "Twenty donors' levels were 0.13 eV from measured ones on average, but the eight deeper than 0.1 eV were 0.3 off and the worst 1.2."}}, "run_times": {"this_property": ["Our DFT code, r²SCAN single point (4 atoms, 144 k-points): 7 s on 4 vCPUs (Intel Xeon).", "Our DFT code, HSE06 single point with band energies (4 atoms, 243 k-points, bands at 3 k-points): 30 s on 16 vCPUs (Intel Xeon).", "Our DFT code, r²SCAN single point with band energies (4 atoms, 288 k-points, bands at 4 k-points): 8 s on 4 vCPUs (Intel Xeon).", "Our DFT code, r²SCAN DFPT Γ-point phonons, permittivity and Born charges with their ground state (4 atoms, 243 k-points, further k-points of its own for the field's response): 41 s on 4 vCPUs (AMD EPYC).", "Our DFT code, r²SCAN DFPT Γ-point phonons with their ground state (4 atoms, 972 k-points): 13 s on 16 vCPUs (AMD EPYC).", "pydefect, finite-size charge corrections, 27 runs: 2 to 3 s each on 4 vCPUs, summing to 58 s.", "Its runs, timed or not, include those on the perfect crystal, and the semilocal search for the defect's structures."]}}